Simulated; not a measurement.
{"material": "P4/mmm MnPt(101) on P6₃/mmc Ti₃Al(10-10)", "family": "joints between two conductors", "design": {"substrate": "Ti3Al", "film": "MnPt", "fit": 1}, "method": "One abrupt interface between two stoichiometric slabs in vacuum, at 0 K, with the film strained to the substrate. Indices are on the axes of each space group's standard setting. Each crystal was relaxed beforehand in r²SCAN+rVV10 in VASP. The learned potential PET-MAD ranked its faces and endings, and with D3 chose the arrangement, and but for magnetic metals and some other magnets set the film's thinning and inner displacements and each slab's far face, which DFT holds as they are. r²SCAN+rVV10 in our DFT code (PAW, 480 eV, dipole correction) relaxed up to 6 Å on each side of the interface, and the same atoms of each slab alone, for up to three pairs of endings. The values are those of the pair with the highest work of separation less the cost of its two cuts, which is the potential's less what the bare slabs gain in DFT.", "check_against_measurements": {"summary": "The works were compared with published values for 30 pairs. The 6 pairs of solid elements, whose values rest on estimated surface energies, were 0.27 J/m² off (root mean square), but the 24 of a metal on a carbide, nitride or boride, mostly measured as liquid drops and then raised by 28% (the median by which the solid metals' calculated surface energies exceed their liquids' measured surface tensions), were 1.3 J/m² too high on average, and their differences hardly beat predicting none (1.15 against 1.26 J/m²). The work functions of 41 faces, nearly all of elements, were 0.31 eV off, and 0.11 eV too low on average. Works between other compounds, and the distance, are unchecked. About a fifth of the library was added after this comparison: most of its magnets, ordered alloys and semimetals, every crystal of over 24 atoms, and those with Pr, Nd or a noble gas.", "properties": {"work of separation": {"bar": "missed, with an error in a change of 1.18 J/m², against a bar of 0.45 and 1.44 for predicting no change", "least_change_taken_as_resolved": "1.45 J/m²"}, "contact potential": {"bar": "missed, with an error in a change of 0.41 eV, against a bar of 0.30 and 0.82 for predicting no change", "least_change_taken_as_resolved": "0.45 eV"}}}, "warnings": ["r²SCAN often makes a magnetic metal's moments too large, as it may MnPt's.", "Nothing tests how far the two crystals would react in time, or whether this interface could be grown. Other faces, endings or oxygen contents can give very different values."], "substrate": {"formula": "Ti3Al", "space_group": "P6_3/mmc", "lattice_lengths_A": [5.74, 5.74, 4.624], "face": "(10-10)", "cells_in_the_ending": 1, "outer_planes_before_relaxing": "Ti₂, TiAl at 0.8 Å, TiAl at 2.5 Å", "on_the_relaxed_bare_face": "each element's outermost atom lies at a depth of 0.0 Å for Ti and 0.6 Å for Al", "bare_work_function_eV": 3.54}, "film": {"formula": "MnPt", "space_group": "P4/mmm", "lattice_lengths_A": [2.826, 2.826, 3.649], "face": "(101)", "cells_in_the_ending": 1, "outer_planes_before_relaxing": "Mn₂Pt₂, Mn₂Pt₂ at 2.2 Å", "on_the_relaxed_bare_face": "each element's outermost atom lies at a depth of 0.0 Å for Mn and 0.1 Å for Pt", "note": "The lattice lengths are the unstrained crystal's, and the bare levels the strained film's.", "bare_work_function_eV": 4.97}, "fit": "2 cells of MnPt(101) on 2 of Ti₃Al(10-10), with [010] along [1-210], in 53.1 Å² and 96 atoms; the film is strained by +1.6% and +0.2% in the plane and −1.0% along its normal", "values": {"work_of_separation_J_per_m2": 4.33, "shortest_distance_across_A": 2.61, "contact_potential_eV": 1.44}, "standard_errors": {"work_of_separation_J_per_m2": 0.06, "contact_potential_eV": 0.34, "shortest_distance_across_A": 0.04}, "definitions": {"work_of_separation_J_per_m2": "The energy to part the interface into two relaxed slabs, with the film still strained.", "shortest_distance_across_A": "The shortest distance between an atom of the substrate and one of the film.", "contact_potential_eV": "The film's work function less the substrate's, on the bare faces that join.", "standard_errors": "Rough allowances for tied endings, a field in a slab, charge in r²SCAN's bands or a semimetal's gap on the k-mesh. They aren't statistical, and leave out the method's own error."}, "search": ["the learned potential PET-MAD, with D3's dispersion, relaxed 32 placings of 2 pairs of endings, and has a work of separation of 5.03 J/m² for this one", "Ti₃Al ends, before relaxing and in one cell of its face, in Ti₂, TiAl at 0.8 Å, TiAl at 2.5 Å", "MnPt ends, before relaxing and in one cell of its face, in Mn₂Pt₂, Mn₂Pt₂ at 2.2 Å", "MnPt's (101) is (111) on the fcc-like axes that are often used for it", "the potential has no spin, and was given V in place of Mn", "in the search, magnetic MnPt kept its bulk's structure throughout"], "other_endings": ["in the same DFT with Ti₃Al ending in TiAl, Ti₂ at 0.8 Å, Ti₂ at 2.5 Å, which ranks 0.03 J/m² behind: contact potential +0.76 eV and work of separation 4.22 J/m², with a bare work function of 4.22 eV for Ti₃Al and Pt–Al nearest across (its joined cell's furthest atom, of Ti, moved 0.33 Å)", "another pair of endings ties with the first, in this ranking or in the potential's alone, so its values could have come first"], "bonding": "shortest distance across 2.61 Å (Pt–Ti, the film's atom first); contacts within 1.17 times their covalent radii and 0.7 Å of both atoms' shortest: Pt–Ti 15.1 per nm² at 2.61–2.62 Å, Mn–Ti 22.6 per nm² at 2.85–3.30 Å, Mn–Al 7.5 per nm² at 3.01 Å", "magnetism": ["bulk MnPt is antiferromagnetic, with 4.0 µB on Mn, which came lowest from 6 collinear starts in VASP's r²SCAN before it was relaxed, by 72 meV for each magnetic atom; longer and non-collinear orders weren't tried, and the real crystal's may differ", "in our DFT code's spheres, which differ from VASP's, its magnetic atoms nearest the interface have 4.0 µB on Mn, against 4.2 µB on Mn at the bare face; inside the slab they have 4.0 µB on Mn", "MnPt's cells are counted as magnetic ones, and its slab's moments needn't cancel", "with spins started as in the bulk, the joined cell has 1.5 µB, and its parts 0.0"], "moments_of_the_structures_atoms_bohr_magnetons": [1.09, -0.86, 0.01, 0.06, -0.05, 0.0, -0.36, 0.46, -0.26, 0.24, 0.0, 0.01, 0.01, 0.0, 0.24, -0.22, 0.11, -0.13, -0.0, 0.0, 0.01, -0.0, 0.45, -0.45, 1.09, -0.86, 0.01, 0.06, -0.05, 0.0, -0.36, 0.46, -0.26, 0.24, 0.0, 0.01, 0.01, 0.0, 0.26, -0.25, 0.12, -0.13, -0.0, 0.0, 0.01, -0.0, -0.51, 0.52, 4.2, 0.0, -4.2, 0.0, 4.06, 0.0, -4.06, 0.0, 4.04, 0.0, -4.04, 0.0, 4.05, -0.0, -4.05, 0.0, 4.01, 0.0, -4.01, -0.0, 4.01, 0.0, -4.01, 0.0, 4.2, 0.0, -4.2, 0.0, 4.06, 0.0, -4.06, 0.0, 4.04, 0.0, -4.04, -0.0, 4.05, 0.0, -4.05, -0.0, 4.01, 0.0, -4.01, 0.0, 4.01, 0.0, -4.01, 0.0], "structure": {"cell_A": [[0.0, 5.74, 0.0], [-9.248, 0.0, 0.0], [0.0, 0.0, 40.32]], "symbols": "Ti Ti Al Ti Ti Al Ti Ti Ti Ti Al Ti Ti Al Ti Ti Ti Ti Al Ti Ti Al Ti Ti Ti Ti Al Ti Ti Al Ti Ti Ti Ti Al Ti Ti Al Ti Ti Ti Ti Al Ti Ti Al Ti Ti Mn Pt Mn Pt Mn Pt Mn Pt Mn Pt Mn Pt Mn Pt Mn Pt Mn Pt Mn Pt Mn Pt Mn Pt Mn Pt Mn Pt Mn Pt Mn Pt Mn Pt Mn Pt Mn Pt Mn Pt Mn Pt Mn Pt Mn Pt Mn Pt", "substrate_atoms": 48, "positions_from_the_learned_potential_A": [[-1.16, 1.37, 7.17], [-1.16, 4.38, 7.17], [-3.47, 2.87, 7.83], [-3.47, 0.0, 7.96], [-1.16, 2.87, 9.47], [-1.16, 0.0, 9.57], [-3.47, 1.41, 10.33], [-3.47, 4.33, 10.33], [-1.16, 4.34, 12.03], [-1.16, 1.41, 12.03], [-3.47, 0.0, 12.84], [-3.47, 2.87, 12.87], [-1.16, 5.74, 14.46], [-1.16, 2.87, 14.5], [-3.47, 4.28, 15.31], [-3.47, 1.46, 15.31], [-1.16, 1.45, 17.03], [-1.16, 4.28, 17.04], [-3.47, 2.87, 17.72], [-3.48, 0.0, 17.75], [-1.18, 2.86, 19.51], [-1.16, 5.74, 19.57], [-3.45, 1.44, 20.02], [-3.45, 4.3, 20.02], [-5.78, 1.37, 7.17], [-5.78, 4.38, 7.17], [-8.09, 2.87, 7.83], [-8.09, 0.0, 7.96], [-5.78, 2.87, 9.47], [-5.78, 0.0, 9.57], [-8.09, 1.41, 10.33], [-8.09, 4.33, 10.33], [-5.78, 4.34, 12.03], [-5.78, 1.41, 12.03], [-8.09, 0.0, 12.84], [-8.09, 2.87, 12.87], [-5.78, 5.74, 14.46], [-5.78, 2.87, 14.5], [-8.09, 4.28, 15.31], [-8.09, 1.46, 15.31], [-5.78, 1.45, 17.03], [-5.78, 4.28, 17.03], [-8.09, 2.87, 17.72], [-8.11, 0.0, 17.75], [-5.8, 2.86, 19.5], [-5.78, 5.74, 19.57], [-8.08, 1.44, 20.02], [-8.08, 4.3, 20.02], [-7.05, 4.3, 33.15], [-4.74, 2.86, 33.15], [-2.43, 4.3, 33.15], [-4.74, 5.74, 33.15], [-4.16, 4.3, 30.94], [-6.48, 5.74, 30.94], [-8.79, 4.3, 30.94], [-6.48, 2.86, 30.94], [-1.27, 4.3, 28.72], [-8.21, 2.86, 28.72], [-5.9, 4.3, 28.72], [-8.21, 5.74, 28.72], [-7.63, 4.3, 26.51], [-5.32, 2.86, 26.51], [-3.01, 4.3, 26.51], [-5.32, 5.74, 26.51], [-4.74, 4.3, 24.3], [-7.05, 5.74, 24.3], [-0.12, 4.3, 24.3], [-7.05, 2.86, 24.3], [-1.85, 4.3, 22.09], [-8.79, 2.86, 22.09], [-6.47, 4.3, 22.09], [-4.16, 2.86, 22.09], [-2.43, 1.43, 33.15], [-0.12, 5.74, 33.15], [-7.05, 1.43, 33.15], [-0.12, 2.86, 33.15], [-8.79, 1.43, 30.94], [-1.85, 2.86, 30.94], [-4.16, 1.43, 30.94], [-1.85, 5.74, 30.94], [-5.9, 1.43, 28.72], [-3.59, 5.74, 28.72], [-1.27, 1.43, 28.72], [-3.59, 2.86, 28.72], [-3.01, 1.43, 26.51], [-0.7, 5.74, 26.51], [-7.63, 1.43, 26.51], [-0.7, 2.86, 26.51], [-0.12, 1.43, 24.3], [-2.43, 2.86, 24.3], [-4.74, 1.43, 24.3], [-2.43, 5.74, 24.3], [-6.47, 1.43, 22.09], [-4.16, 5.74, 22.09], [-1.85, 1.43, 22.09], [-8.79, 5.74, 22.09]], "relaxed_positions_A": [[-1.16, 1.37, 7.17], [-1.16, 4.38, 7.17], [-3.47, 2.87, 7.83], [-3.47, 0.0, 7.96], [-1.16, 2.87, 9.47], [-1.16, 0.0, 9.57], [-3.47, 1.41, 10.33], [-3.47, 4.33, 10.33], [-1.16, 4.34, 12.03], [-1.16, 1.41, 12.03], [-3.47, 0.0, 12.84], [-3.47, 2.87, 12.87], [-1.16, 5.74, 14.46], [-1.16, 2.87, 14.5], [-3.47, 4.28, 15.31], [-3.47, 1.46, 15.31], [-1.18, 1.47, 17.03], [-1.18, 4.27, 17.03], [-3.49, 2.87, 17.78], [-3.49, -0.0, 17.8], [-1.17, 2.87, 19.49], [-1.19, 5.74, 19.5], [-3.5, 1.42, 20.12], [-3.5, 4.32, 20.12], [-5.78, 1.37, 7.17], [-5.78, 4.38, 7.17], [-8.09, 2.87, 7.83], [-8.09, 0.0, 7.96], [-5.78, 2.87, 9.47], [-5.78, 0.0, 9.57], [-8.09, 1.41, 10.33], [-8.09, 4.33, 10.33], [-5.78, 4.34, 12.03], [-5.78, 1.41, 12.03], [-8.09, 0.0, 12.84], [-8.09, 2.87, 12.87], [-5.78, 5.74, 14.46], [-5.78, 2.87, 14.5], [-8.09, 4.28, 15.31], [-8.09, 1.46, 15.31], [-5.8, 1.47, 17.03], [-5.8, 4.27, 17.03], [-8.11, 2.87, 17.78], [-8.12, -0.0, 17.8], [-5.79, 2.87, 19.49], [-5.82, 5.74, 19.5], [-8.13, 1.42, 20.12], [-8.13, 4.32, 20.12], [-6.7, 4.31, 33.34], [-4.38, 2.87, 33.34], [-2.07, 4.31, 33.34], [-4.38, 5.74, 33.34], [-3.8, 4.31, 31.13], [-6.12, 5.74, 31.13], [-8.43, 4.31, 31.13], [-6.12, 2.87, 31.13], [-0.91, 4.31, 28.91], [-7.85, 2.87, 28.91], [-5.54, 4.31, 28.91], [-7.85, 5.74, 28.91], [-7.27, 4.31, 26.69], [-4.96, 2.87, 26.7], [-2.64, 4.3, 26.69], [-4.96, 5.74, 26.7], [-4.41, 4.3, 24.51], [-6.69, 5.74, 24.46], [0.21, 4.3, 24.51], [-6.71, 2.87, 24.45], [-1.49, 4.31, 22.14], [-8.46, 2.87, 22.27], [-6.11, 4.31, 22.14], [-3.83, 2.87, 22.27], [-2.07, 1.44, 33.34], [0.24, 5.74, 33.34], [-6.7, 1.44, 33.34], [0.24, 2.87, 33.34], [-8.43, 1.44, 31.13], [-1.49, 2.87, 31.13], [-3.8, 1.44, 31.13], [-1.49, 5.74, 31.13], [-5.54, 1.44, 28.91], [-3.23, 5.74, 28.91], [-0.91, 1.44, 28.91], [-3.23, 2.87, 28.91], [-2.64, 1.44, 26.69], [-0.33, 5.74, 26.7], [-7.27, 1.43, 26.69], [-0.34, 2.87, 26.7], [0.21, 1.44, 24.51], [-2.09, 2.87, 24.45], [-4.41, 1.44, 24.51], [-2.07, 5.74, 24.46], [-6.11, 1.43, 22.14], [-3.81, 5.74, 22.31], [-1.49, 1.43, 22.14], [-8.43, 5.74, 22.31]], "largest_force_eV_per_A": 0.077}, "run_times": ["structure search with the learned potential PET-MAD and D3 (96 atoms): 130 s on 16 vCPUs (AMD EPYC).", "r²SCAN+rVV10 relaxation of a slab in our DFT code, 6 runs (48 to 96 atoms): 53 to 4,375 s each on 16 vCPUs (AMD EPYC, Intel Xeon).", "r²SCAN+rVV10 single point of a slab in our DFT code, 2 runs (96 atoms): 1,289 to 1,380 s each on 60 vCPUs (Intel Xeon).", "r²SCAN+rVV10 single point of a slab in our DFT code, 3 runs (48 atoms): 42 to 156 s each on 16 vCPUs (AMD EPYC, Intel Xeon).", "r²SCAN+rVV10 relaxation of a slab in our DFT code (96 atoms): 3,758 s on 16 vCPUs (AMD EPYC)."]}